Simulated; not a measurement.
{"material": "amorphous SiO₂/largely crystalline HfO₂ with an oxide layer of 50% Nb and 50% Tm", "family": "dipole layers between amorphous silica and largely crystalline hafnia", "design": {"dopant": "Tm", "codopant": "Nb", "share": 50}, "added_cations_1e14_per_cm2": {"Nb": 3.63, "Tm": 3.63}, "method": "Learned potentials made this structure. NEP89 quenched the two films, and PET-MAD relaxed them, and then, with every mass set to 25 u, melted the middle of the stack at 5000 K, held it at 3200 K for 4.5 ps, cooled it to 1400 K in 9 ps and then to 100 K, and relaxed it. r²SCAN in our DFT code at 500 eV (PAW, Γ point, dipole correction) then relaxed it for up to 12 steps, towards 0.12 eV/Å. Atoms tagged 0 stayed where the potentials put them, and those tagged 2 moved as one body. The undoped stacks' and crystalline oxides' values were calculated beforehand in our DFT code, with the same PAW files. A threshold shift is the vacuum step of a blank, which is the same stack with a layer of HfO₂, less this stack's. The learned potential is poor for open 4f shells, so it melted Lu in place of Tm, and only the DFT relaxation tells the two apart. There Tm is trivalent, with its 4f electrons held in the core, so their levels are left out of the gap.", "check_against_measurements": "This method missed its check: for six elements, differences between mean shifts were 0.32 V off, where 0.25 was allowed and predicting no change gives 0.44. That supports a large change's direction, and not its size. The other quantities are unchecked. No measured shift was compared for Nb. No measured shift was compared for Tm.", "limits": "There is no silicon channel, gate metal or fixed charge, and the layer was put at the interface by hand. The potentials have no explicit long-range electrostatics. PET-MAD's energies favour large dipoles more than r²SCAN's do, so it probably exaggerates differences between layers. The slab's free faces can set its gap. The melt's height is fixed by an assumed volume for each oxide, which the added thickness mostly repeats.", "note": "This is one small glass. Its step scatters from glass to glass by 0.6 to 1.2 V, depending on the layer, so only the mean of many is a prediction. A state's shares are as our DFT code divides it among the atoms, and another division would give other shares.", "caution": "Some of these results are doubtful; see the notes after them.", "zero_of_the_shifts": "The blank only adds HfO₂ to HfO₂, which should shift nothing, yet its vacuum step lies 0.26 ± 0.05 V from that of the stack with no layer, for an unknown cause. So the zero of these shifts is unsure by about that much, and those from the blank were mostly more negative than the measured ones. This layer's mean shift is negative from the blank and positive from the stack with no layer, so the calculation doesn't show which way it moves a threshold.", "threshold_shift_of_all_cells_V": {"mean": -0.153, "standard_error": 0.073, "cells": 128, "mean_from_the_stack_with_no_layer": 0.112}, "r2SCAN": {"vacuum_step_hafnia_less_silica_eV": -2.727, "slab_gap_eV": 3.029, "highest_filled_state_shares": {"O": 0.95, "Si": 0.03, "Hf": 0.0, "Nb": 0.0, "Tm": 0.02}, "lowest_empty_state_shares": {"O": 0.34, "Si": 0.0, "Hf": 0.06, "Nb": 0.58, "Tm": 0.02}, "threshold_shift_V": 1.582, "largest_force_left_eV_per_angstrom": 0.112, "dopants": {"Nb": {"effective_coordination_number": 4.23, "oxygen_bond_angstrom": 1.889, "share_of_its_oxygens_on_Si": 0.17, "share_of_its_oxygens_on_Hf": 0.67}, "Tm": {"effective_coordination_number": 4.97, "oxygen_bond_angstrom": 2.173, "share_of_its_oxygens_on_Si": 0.36, "share_of_its_oxygens_on_Hf": 0.55}}, "Si_O_Si_bridges": 43, "oxygens_on_one_Si": 10, "O_O_bonds": 0}, "structure_from_the_learned_potentials": {"cell_angstrom": [10.5, 10.5, 29.0], "elements": "O O O O O O O O O Si O O Si Si O Si Si Si O O O O O O O Si O O O O O Si O O O O O O O O O O Si Si Si O Si O O O Si O O O Si Si O O Si Si Si O Si O Si Si O O Si O Si Si O Hf O O Hf Hf Hf O O Hf Hf O O O O Hf O O O O Hf Hf Hf Hf Hf O O O O Hf Hf O O O Hf O Hf O O O Hf Hf O O Hf O O Hf O Hf O O O Hf Hf O O O O O O Hf O O O O O O O O O O O Nb O O O Nb Tm O Tm O O O O O O Tm O Nb O O Tm O Nb O", "tags": "011011101101010001010010001001110010000111001101111111010001000001001111211122121221111211221111112221122222122211212222221212211111221222121111111111111111111111111111", "positions_angstrom": [[2.528, 2.356, 7.554], [0.233, 4.503, 16.632], [9.774, 10.323, 10.7], [9.384, 2.866, 5.281], [2.542, 4.064, 10.794], [9.228, 5.391, 9.592], [8.728, 9.23, 12.808], [5.701, 1.542, 7.939], [3.848, 2.006, 9.805], [2.517, 8.579, 9.281], [9.777, 0.232, 5.551], [2.841, 7.959, 10.709], [1.121, 2.605, 8.328], [10.112, 9.95, 12.296], [4.651, 5.591, 5.012], [5.046, 5.304, 8.166], [5.757, 1.38, 6.327], [10.233, 9.463, 9.419], [10.267, 6.33, 7.367], [0.754, 8.85, 12.541], [6.161, 8.542, 7.669], [0.676, 4.146, 8.172], [7.243, 7.887, 16.755], [8.3, 8.687, 6.0], [2.06, 7.514, 8.152], [2.782, 2.344, 5.936], [2.335, 1.655, 11.978], [6.246, 7.569, 5.226], [6.214, 5.723, 7.134], [9.886, 7.919, 9.781], [1.333, 9.688, 9.259], [9.794, 6.546, 10.58], [2.756, 3.814, 5.248], [6.211, 10.37, 5.852], [6.205, 1.875, 10.609], [10.495, 1.789, 7.487], [9.468, 9.701, 8.006], [2.093, 6.323, 5.842], [4.251, 1.66, 5.714], [3.931, 9.17, 8.72], [1.22, 2.038, 9.793], [7.335, 2.147, 12.941], [6.706, 8.83, 6.172], [8.045, 3.649, 5.868], [3.114, 1.795, 13.384], [5.706, 8.615, 10.557], [3.29, 5.213, 5.83], [6.656, 7.794, 12.88], [5.106, 3.001, 17.932], [4.908, 6.646, 9.072], [1.304, 4.714, 11.64], [5.479, 3.977, 9.028], [10.294, 0.82, 13.049], [8.829, 6.674, 11.866], [1.117, 7.121, 6.881], [6.041, 1.55, 12.229], [1.428, 1.684, 5.287], [7.371, 4.934, 5.04], [9.78, 4.975, 8.133], [2.549, 2.439, 10.618], [6.162, 5.963, 5.529], [6.855, 2.518, 5.891], [9.676, 9.382, 6.435], [8.59, 4.231, 7.308], [10.389, 1.69, 5.855], [5.237, 8.251, 9.003], [3.717, 4.89, 7.36], [0.492, 8.458, 6.19], [5.598, 8.824, 12.179], [10.089, 3.755, 14.386], [5.337, 2.365, 9.31], [8.272, 7.716, 12.974], [3.572, 9.13, 23.988], [3.499, 4.325, 18.388], [5.187, 0.495, 18.258], [5.33, 5.544, 18.269], [1.823, 2.729, 23.558], [1.823, 7.978, 23.556], [9.263, 3.209, 16.091], [7.074, 6.689, 23.925], [1.712, 0.535, 18.124], [3.572, 5.314, 22.458], [5.323, 7.977, 23.557], [1.898, 5.794, 18.307], [7.265, 2.65, 16.56], [3.654, 2.889, 20.025], [0.141, 5.871, 20.272], [0.076, 0.064, 22.457], [0.088, 0.42, 20.327], [3.615, 5.568, 20.221], [0.07, 3.88, 23.982], [5.321, 9.444, 22.169], [1.774, 1.738, 19.881], [5.319, 1.752, 19.894], [5.354, 6.961, 19.806], [8.925, 1.536, 19.831], [6.862, 4.232, 18.178], [1.683, 8.459, 18.747], [0.074, 6.69, 23.924], [3.574, 1.44, 23.931], [1.823, 4.193, 22.166], [4.247, 9.789, 14.929], [3.436, 9.5, 18.669], [8.825, 9.448, 22.165], [1.825, 1.467, 21.976], [8.826, 6.719, 21.97], [8.823, 2.727, 23.551], [0.074, 9.131, 23.982], [0.23, 4.312, 18.731], [7.07, 3.878, 23.978], [5.319, 1.465, 21.97], [7.074, 1.438, 23.921], [8.68, 6.548, 19.843], [2.037, 6.927, 19.967], [5.323, 6.716, 21.973], [9.654, 2.51, 18.057], [5.321, 2.728, 23.552], [8.822, 4.196, 22.163], [8.828, 1.468, 21.969], [0.072, 5.313, 22.456], [1.825, 6.715, 21.973], [7.073, 0.062, 22.456], [1.852, 3.157, 18.393], [3.573, 3.881, 23.984], [9.7, 7.052, 17.754], [7.072, 5.313, 22.456], [3.573, 0.063, 22.462], [7.284, 7.947, 19.669], [3.65, 8.126, 20.267], [8.734, 4.849, 18.773], [3.209, 9.023, 16.422], [3.508, 0.333, 20.25], [1.826, 9.442, 22.164], [8.824, 7.98, 23.553], [7.069, 0.341, 20.273], [3.572, 6.688, 23.928], [0.073, 1.439, 23.928], [5.32, 4.195, 22.162], [4.656, 2.144, 12.898], [7.073, 9.129, 23.982], [7.097, 2.78, 19.584], [8.844, 0.08, 18.217], [7.855, 5.047, 16.407], [4.339, 1.6, 15.514], [4.275, 8.517, 13.207], [1.633, 4.562, 15.036], [5.864, 10.404, 12.518], [2.982, 4.491, 16.308], [6.961, 5.531, 20.32], [10.481, 0.315, 17.216], [2.224, 7.493, 12.578], [0.024, 3.802, 11.59], [9.391, 2.572, 12.748], [0.1, 2.982, 20.289], [10.062, 1.384, 15.786], [1.946, 5.243, 13.046], [8.787, 7.129, 14.427], [2.912, 0.304, 14.009], [0.826, 6.189, 11.052], [1.389, 7.626, 16.775], [2.354, 2.949, 14.232], [5.71, 1.514, 16.597], [0.091, 9.238, 16.351], [6.079, 10.255, 15.982], [6.915, 9.48, 18.261], [1.55, 6.485, 15.057], [8.534, 6.803, 16.272], [5.079, 8.378, 18.353]]}, "structure_after_r2SCAN": {"cell_angstrom": [10.5, 10.5, 29.0], "elements": "O O O O O O O O O Si O O Si Si O Si Si Si O O O O O O O Si O O O O O Si O O O O O O O O O O Si Si Si O Si O O O Si O O O Si Si O O Si Si Si O Si O Si Si O O Si O Si Si O Hf O O Hf Hf Hf O O Hf Hf O O O O Hf O O O O Hf Hf Hf Hf Hf O O O O Hf Hf O O O Hf O Hf O O O Hf Hf O O Hf O O Hf O Hf O O O Hf Hf O O O O O O Hf O O O O O O O O O O O Nb O O O Nb Tm O Tm O O O O O O Tm O Nb O O Tm O Nb O", "tags": "011011101101010001010010001001110010000111001101111111010001000001001111211122121221111211221111112221122222122211212222221212211111221222121111111111111111111111111111", "positions_angstrom": [[2.528, 2.356, 7.554], [0.53, 4.721, 16.448], [9.844, 10.462, 10.633], [9.384, 2.866, 5.281], [2.6, 4.138, 10.629], [9.244, 5.441, 9.584], [8.723, 9.356, 12.635], [5.701, 1.542, 7.939], [3.894, 1.976, 9.844], [2.536, 8.608, 9.244], [9.777, 0.232, 5.551], [2.875, 8.035, 10.688], [1.121, 2.605, 8.328], [10.145, 10.069, 12.222], [4.651, 5.591, 5.012], [5.046, 5.304, 8.166], [5.757, 1.38, 6.327], [10.274, 9.529, 9.391], [10.267, 6.33, 7.367], [0.763, 8.955, 12.482], [6.161, 8.542, 7.669], [0.676, 4.146, 8.172], [7.588, 8.099, 16.648], [8.3, 8.687, 6.0], [2.06, 7.514, 8.152], [2.782, 2.344, 5.936], [2.323, 1.868, 12.014], [6.246, 7.569, 5.226], [6.214, 5.723, 7.134], [9.919, 8.002, 9.801], [1.369, 9.733, 9.198], [9.828, 6.606, 10.544], [2.756, 3.814, 5.248], [6.211, 10.37, 5.852], [6.28, 1.884, 10.572], [10.495, 1.789, 7.487], [9.468, 9.701, 8.006], [2.093, 6.323, 5.842], [4.251, 1.66, 5.714], [3.952, 9.181, 8.682], [1.259, 2.032, 9.788], [7.373, 2.182, 12.935], [6.706, 8.83, 6.172], [8.045, 3.649, 5.868], [3.203, 1.926, 13.354], [5.753, 8.663, 10.532], [3.29, 5.213, 5.83], [6.721, 7.878, 12.882], [5.419, 3.262, 17.728], [4.918, 6.648, 9.083], [1.392, 4.788, 11.514], [5.479, 3.98, 9.033], [10.307, 0.919, 13.022], [8.838, 6.725, 11.814], [1.117, 7.121, 6.881], [6.094, 1.611, 12.183], [1.428, 1.684, 5.287], [7.371, 4.934, 5.04], [9.78, 4.975, 8.133], [2.584, 2.5, 10.579], [6.162, 5.963, 5.529], [6.855, 2.518, 5.891], [9.676, 9.382, 6.435], [8.59, 4.231, 7.308], [10.389, 1.69, 5.855], [5.245, 8.254, 8.988], [3.717, 4.89, 7.36], [0.492, 8.458, 6.19], [5.648, 8.87, 12.14], [10.216, 3.921, 14.208], [5.36, 2.37, 9.298], [8.343, 7.834, 12.877], [3.91, 9.45, 23.836], [3.831, 4.603, 18.206], [5.51, 0.768, 18.104], [5.674, 5.795, 18.133], [2.161, 3.05, 23.405], [2.162, 8.299, 23.403], [9.537, 3.408, 15.939], [7.413, 7.01, 23.772], [2.08, 0.814, 17.982], [3.91, 5.635, 22.305], [5.662, 8.298, 23.404], [2.223, 6.075, 18.138], [7.563, 2.853, 16.386], [4.003, 3.18, 19.845], [0.476, 6.153, 20.124], [0.415, 0.385, 22.305], [0.428, 0.71, 20.178], [3.938, 5.855, 20.064], [0.409, 4.2, 23.829], [5.66, 9.765, 22.016], [2.118, 2.032, 19.719], [5.656, 2.033, 19.728], [5.697, 7.236, 19.649], [9.252, 1.817, 19.665], [7.183, 4.468, 17.973], [2.001, 8.731, 18.602], [0.412, 7.011, 23.772], [3.913, 1.76, 23.778], [2.162, 4.514, 22.014], [4.512, 9.973, 14.765], [3.763, 9.764, 18.532], [9.164, 9.769, 22.012], [2.164, 1.788, 21.824], [9.165, 7.04, 21.818], [9.161, 3.048, 23.398], [0.412, 9.452, 23.83], [0.533, 4.593, 18.57], [7.409, 4.198, 23.825], [5.658, 1.786, 21.818], [7.413, 1.759, 23.769], [9.01, 6.837, 19.688], [2.365, 7.203, 19.811], [5.661, 7.037, 21.82], [9.946, 2.798, 17.941], [5.66, 3.049, 23.399], [9.161, 4.517, 22.01], [9.167, 1.789, 21.816], [0.411, 5.634, 22.303], [2.164, 7.036, 21.82], [7.412, 0.382, 22.303], [2.175, 3.451, 18.242], [3.912, 4.201, 23.831], [10.083, 7.261, 17.591], [7.411, 5.634, 22.303], [3.912, 0.383, 22.309], [7.626, 8.232, 19.494], [3.98, 8.405, 20.118], [9.028, 5.128, 18.641], [3.538, 9.233, 16.32], [3.848, 0.625, 20.11], [2.164, 9.763, 22.012], [9.163, 8.301, 23.4], [7.405, 0.631, 20.118], [3.911, 7.009, 23.775], [0.412, 1.759, 23.775], [5.659, 4.515, 22.009], [4.714, 2.262, 12.79], [7.412, 9.45, 23.829], [7.42, 3.064, 19.421], [9.21, 0.332, 18.08], [8.158, 5.269, 16.264], [4.567, 1.764, 15.356], [4.341, 8.586, 13.167], [1.893, 4.76, 14.914], [5.862, 10.468, 12.554], [3.3, 4.816, 16.134], [7.296, 5.848, 20.204], [10.855, 0.519, 17.079], [2.244, 7.582, 12.573], [0.114, 3.88, 11.443], [9.433, 2.681, 12.605], [0.445, 3.28, 20.136], [10.451, 1.623, 15.696], [2.098, 5.252, 12.919], [9.013, 7.328, 14.294], [3.057, 0.424, 13.963], [0.866, 6.279, 11.032], [1.765, 7.827, 16.625], [2.51, 3.052, 14.302], [5.97, 1.744, 16.401], [0.445, 9.449, 16.21], [6.358, 10.472, 15.858], [7.249, 9.761, 18.068], [1.791, 6.721, 14.839], [8.867, 7.018, 16.134], [5.416, 8.649, 18.214]]}, "notes_on_the_results": {"known_limit": "Where our DFT code holds a lanthanide's 4f shell in the core, it uses pslibrary's PAW files with an added f projector. That projector was set by agreement with VASP, so a repeat in VASP isn't wholly independent. "}, "run_times": ["melt and quench of 2 cells with the learned potential PET-MAD, 64 runs (168 atoms): 2,195 to 6,364 s each on 4 vCPUs (AMD EPYC, Intel Xeon).", "r²SCAN relaxation in our DFT code, 128 runs (168 atoms): 156 to 834 s each on 16 vCPUs (AMD EPYC, Intel Xeon).", "HSE06 single point in our DFT code, 4 runs (168 atoms): 662 to 961 s each on 16 vCPUs (AMD EPYC)."]}